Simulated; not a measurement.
{"title": "Selective deposition: the packing of a layer of aniline on Mo(110), with half a layer of O in threefold hollows (2×1)", "series": [{"series": "Selective deposition: a layer of aniline on each surface", "what_changes": "the surface"}, {"series": "Selective deposition: a layer of each inhibitor on Mo(110), with half a layer of O in threefold hollows (2×1)", "what_changes": "the inhibitor"}], "layer": "a layer of C₆H₆N from aniline, held by N–Mo bonds", "equation": "aniline → C₆H₆N* + ½ H₂", "notation": "A star marks what is bound to the surface.", "method": {"slab": "The slab was cut from the bulk crystal, with 4 atomic layers. The lowest 2 are held at the bulk's places. Its pattern was then repeated in a wider cell. For this record DFT relaxed all but the 52 held atoms of the slab's 117 (Mo₁₀₄O₁₃), in a periodic cell of 13.70 by 14.32 Å at 112° (1.82 nm²) that is 27.5 Å high.", "dft": "Plane-wave PAW DFT, with a cutoff of 540 eV (around which the plane waves fade out), a 2×2 mesh of k-points shifted from Γ by 0.5 and 0.5 of a step, Gaussian smearing of 0.2 eV and a dipole correction. Each gas is one molecule in a box, at the same cutoff. Structures were converged on r²SCAN+rVV10's own forces, nearly always to 0.04 eV/Å, and to 0.1 unless a doubt says otherwise, by our optimiser, in which a learned potential only chooses the next point. Each energy is then a single point with a search for lower electronic states, magnetic ones included. The values in optB88-vdW, rev-vdW-DF2 and RPBE are such single points on r²SCAN+rVV10's structures, and not those methods' own minima or saddles. RPBE has no dispersion term, so can put a state that dispersion binds, as it does a large adsorbed molecule, far too high.", "form": "Its form is the product of a first reaction on the clean face: scission of its N–H bond at the face's O. Our rule on r²SCAN+rVV10's rates picked it as the likeliest to last, of the forms that were calculated. The hydrogen that it leaves on the face is taken to go as H₂, with no barrier calculated. The fragment may well go on to lose more, which this layer leaves out.", "search": "Molecules were added one at a time, from 789 starts in all, which the potential PET-MAD (PET-MAD-S 1.6, learned from r²SCAN without spin), with D3(BJ) added, relaxed and ranked. The molecules could change their sites, and evenly spaced starts were tried too. The best were also annealed from 450 K with a second learned potential. At each listed coverage DFT took a few steps from the best few of each search, and relaxed the lowest. A lower packing may exist."}, "known_errors": ["This method's transition states missed our check against measurements: r²SCAN+rVV10 put 18 of 19, mostly of small molecules on silicon and metals, lower against the gas than experiments do, and was off by 0.38 eV on average (76% of their mean size, or 3.7 decades in a rate at 250 °C), and rev-vdW-DF2 by 0.30 eV (59%). A second check judged r²SCAN+rVV10's mean errors by pass marks that we fixed beforehand. Its measurements are mostly of small molecules, and its desorptions mostly of weakly bound ones, near 200 K. The 55 free-energy barriers to desorption from metals were 22% off, mostly too high, which passes, but is no better than guessing one value for all (rev-vdW-DF2 was 30% off, mostly too low, and misses). Without Au and Ag r²SCAN+rVV10's error is 32%, which would miss. The 31 on bare oxides and graphite were 18% off, which passes (rev-vdW-DF2 was 29% off, and misses). The 20 prefactors of desorption were 1.5 decades off, mostly too high, which only just passes, but is no better than guessing one value for all. The 16 free-energy barriers to a first reaction on metals were 26% off, mostly too low, which misses (rev-vdW-DF2 was 26% off, mostly too low, and misses). The 14 free-energy barriers to a layer's decomposition on metals were 51% off, mostly too high, which misses, and is no better than guessing one value for all (rev-vdW-DF2 was 50% off, and misses). The worst was four times too high, in a perfect layer that left its fragments no free site, and 3 more layers gave no value. The 10 chances that a precursor reacts at a collision were 4.2 decades off, too high in 8, which misses, and is no better than guessing one value for all (rev-vdW-DF2 was 4.0 decades off, too high in 8, and misses). About half of those references are our estimates from the dose that saturates a face, whereas the calculation is for its best site. The 12 chances that H₂ or CH₄ reacts at a collision with a metal were 1.6 decades off, too high in 12, which passes (rev-vdW-DF2 was 1.0 decades off, too high in 10, and passes). The 43 full layers' densities were 27% off, which misses. On metals the outcome was right for 42 of 43 molecules that react on heating, and 18 of 27 that leave whole, which misses. Another 5 of its slowest cases hadn't ended. No rate was checked for a precursor of Mo, Ru or Hf, on a native oxide, or for any precursor on a layer.", "Of 30 random early layers that were searched again, twice as hard and from another seed, 28 (nine on conductors) were compared in r²SCAN+rVV10, as the other two had since been given another form. The full layer's count changed in 10 (36%), by one molecule in seven and by two in three, so its density is rough. At the same coverage the mean energy of adding moved by 0.05 eV on average (4% of its mean size), either way. The first molecule's moved by over 0.1 eV in five, and by 0.69 eV (32%) at most.", "The pattern of O is borrowed from W(110).", "Every molecule takes one form, that of the first on the clean face, and counts only if it lies about as close to the face as that. Later reactions, such as further bonds to the face or cross-links, are left out, as are the barriers to adding each molecule. The cell holds a whole number of molecules, so the density comes in steps of 0.55 per nm². A real layer has disorder and gaps that so small a cell can't show.", "Energies are electronic ones, extrapolated to no smearing, with no zero-point, thermal or entropy terms and no spin–orbit coupling. They hold for this slab and coverage, and the slab's size wasn't varied for this case.", "These are calculated steps on ideal slabs, and no forecast of whether or where a film grows, even where the methods agree. A rule that we built on such steps called 22 of 50 published cases of selective deposition rightly (44%), where always saying “no selectivity” gets 25."], "coverages": {"about": "An energy of adding is the equation's, for each molecule that was added since the row before, and is negative where that is favourable. Heights are those of each molecule's top atom above the clean face's four highest heavy atoms. The hidden share and the widest opening (a circle's diameter) are of the molecules' van der Waals spheres, seen from straight above. The spacing is the mean distance to the nearest molecule's foot. Charges are Bader's, for each molecule's largest fragment. All but the energies are r²SCAN+rVV10's.", "in_order": [{"molecules": 0, "per_nm2": 0.0, "dipole_e_Å": -0.43, "work_function_eV": 5.19}, {"molecules": 1, "per_nm2": 0.6, "energy_of_adding_eV": {"r²SCAN+rVV10": -1.37, "rev-vdW-DF2": -1.21, "optB88-vdW": -1.28, "RPBE": 0.36}, "bonds_to_the_face": {"N–Mo": {"for_each_molecule": 2.0, "mean_Å": 2.17}}, "heights_Å": [3.6], "spacing_Å": 13.7, "hidden_share": 0.19, "widest_opening_Å": 10.4, "charge_e": -0.36, "dipole_e_Å": 0.18, "work_function_eV": 4.58}, {"molecules": 2, "per_nm2": 1.1, "bonds_to_the_face": {"N–Mo": {"for_each_molecule": 2.0, "mean_Å": 2.18}}, "heights_Å": [3.6, 3.7], "spacing_Å": 5.5, "hidden_share": 0.37, "widest_opening_Å": 7.2, "charge_e": -0.39, "dipole_e_Å": 0.56, "work_function_eV": 4.2}, {"molecules": 3, "per_nm2": 1.7, "bonds_to_the_face": {"N–Mo": {"for_each_molecule": 2.0, "mean_Å": 2.18}}, "heights_Å": [3.7, 3.7, 3.7], "spacing_Å": 5.7, "hidden_share": 0.56, "widest_opening_Å": 6.9, "charge_e": -0.41, "dipole_e_Å": 0.78, "work_function_eV": 3.98}, {"molecules": 4, "per_nm2": 2.2, "bonds_to_the_face": {"N–Mo": {"for_each_molecule": 2.0, "mean_Å": 2.17}}, "heights_Å": [4.6, 4.8, 4.8, 4.9], "spacing_Å": 5.4, "hidden_share": 0.61, "widest_opening_Å": 5.5, "charge_e": -0.43, "dipole_e_Å": 0.51, "work_function_eV": 4.24}, {"molecules": 5, "per_nm2": 2.8, "bonds_to_the_face": {"N–Mo": {"for_each_molecule": 2.0, "mean_Å": 2.17}}, "heights_Å": [3.7, 3.8, 4.4, 4.5, 4.7], "spacing_Å": 5.4, "hidden_share": 0.81, "widest_opening_Å": 3.8, "charge_e": -0.44, "dipole_e_Å": 0.82, "work_function_eV": 3.94}, {"molecules": 6, "per_nm2": 3.3, "bonds_to_the_face": {"N–Mo": {"for_each_molecule": 2.0, "mean_Å": 2.18}}, "heights_Å": [4.6, 4.7, 4.8, 4.9, 4.9, 4.9], "spacing_Å": 5.3, "hidden_share": 0.88, "widest_opening_Å": 2.1, "charge_e": -0.44, "dipole_e_Å": 0.67, "work_function_eV": 4.08}, {"molecules": 7, "per_nm2": 3.9, "is": "the full layer", "bonds_to_the_face": {"N–Mo": {"for_each_molecule": 2.0, "mean_Å": 2.18}}, "heights_Å": [4.7, 4.8, 5.0, 5.0, 5.0, 5.0, 5.7], "spacing_Å": 4.7, "hidden_share": 0.95, "widest_opening_Å": 1.2, "charge_e": -0.45, "dipole_e_Å": 0.8, "work_function_eV": 3.95}, {"molecules": 8, "per_nm2": 4.4, "is": "one more than the full layer", "bonds_to_the_face": {"N–Mo": {"for_each_molecule": 2.1, "mean_Å": 2.21}}, "heights_Å": [4.9, 5.2, 5.2, 5.3, 5.4, 5.6, 5.7, 5.8], "spacing_Å": 3.7, "hidden_share": 0.98, "widest_opening_Å": 0.5, "charge_e": -0.45, "dipole_e_Å": 0.95, "work_function_eV": 3.8}]}, "full_layer": {"criterion": "By our own criterion the layer is full once further molecules would each gain over 0.7 eV less than the first, on average. That is, roughly and within bounds of our own, how much more weakly a molecule could bind and still be taken up and stay at 200 °C.", "molecules": 7, "per_nm2": 3.9, "count_by_each_method_among_the_listed_coverages": {"r²SCAN+rVV10": 7, "rev-vdW-DF2": 7, "optB88-vdW": 7, "RPBE": 6}}, "values": [{"quantity": "the energy of adding the first molecule", "eV": {"r²SCAN+rVV10": -1.37, "rev-vdW-DF2": -1.21, "optB88-vdW": -1.28, "RPBE": 0.36}, "agreement": "The slab's 3 methods with dispersion agree on the sign, and span 0.16 eV, or 12% of r²SCAN+rVV10's value. RPBE, without dispersion, has the opposite sign to r²SCAN+rVV10."}, {"quantity": "the mean energy of adding a molecule, up to the full layer", "eV": {"r²SCAN+rVV10": -1.24, "rev-vdW-DF2": -1.1, "optB88-vdW": -1.26, "RPBE": 0.39}, "agreement": "The slab's 3 methods with dispersion agree on the sign, and span 0.16 eV, or 13% of r²SCAN+rVV10's value. RPBE, without dispersion, has the opposite sign to r²SCAN+rVV10."}], "notes": ["On a 3×3 mesh of k-points, r²SCAN+rVV10 moves the first molecule's energy by -0.02 eV (2%).", "On a 3×3 mesh of k-points, r²SCAN+rVV10 moves the full layer's mean energy by -0.01 eV (1%)."], "structure": {"about": "The full layer as r²SCAN+rVV10 relaxed it, in Å, without the hydrogens on carbon. The vacuum lies along +z.", "cell_in_the_plane": [[13.7, 0.0], [-5.41, 13.26]], "molecules": ["N 3.52 -0.13 14.46; C 2.80 0.41 15.57; C 1.51 -0.02 15.87; C 0.82 0.52 16.96; C 1.42 1.48 17.76; C 2.73 1.88 17.48; C 3.41 1.36 16.39; H 4.34 -0.59 14.87", "N 7.30 3.83 14.45; C 6.71 4.36 15.63; C 5.34 4.28 15.87; C 4.80 4.85 17.02; C 5.61 5.48 17.95; C 6.99 5.52 17.73; C 7.53 4.97 16.58; H 8.19 3.42 14.73", "N 2.17 5.92 14.49; C 1.55 6.49 15.63; C 0.18 6.33 15.87; C -0.41 6.92 16.99; C 0.36 7.64 17.89; C 1.73 7.78 17.67; C 2.32 7.21 16.55; H 3.04 5.49 14.81", "N -1.38 1.80 14.44; C -2.03 2.29 15.61; C -3.32 1.88 15.95; C -3.93 2.38 17.11; C -3.25 3.27 17.93; C -1.95 3.65 17.61; C -1.34 3.16 16.46; H -0.49 1.39 14.75", "N 5.85 9.97 14.46; C 5.28 10.56 15.63; C 3.97 10.30 16.03; C 3.47 10.89 17.19; C 4.26 11.75 17.95; C 5.57 12.00 17.55; C 6.08 11.41 16.41; H 6.71 9.52 14.76", "N 6.50 -1.43 14.37; C 6.15 -1.18 15.75; C 6.56 -0.01 16.39; C 6.29 0.17 17.74; C 5.61 -0.81 18.46; C 5.23 -1.98 17.83; C 5.51 -2.18 16.49; H 7.44 -1.85 14.46", "N -2.91 7.95 14.49; C -3.62 8.50 15.60; C -3.01 9.45 16.42; C -3.70 10.04 17.47; C -5.02 9.68 17.72; C -5.63 8.72 16.92; C -4.94 8.13 15.87; H -2.04 7.55 14.84"], "atoms_of_the_face_that_they_are_bonded_to": "Mo 1.14 5.13 12.78; Mo -2.81 12.29 12.72; Mo 6.21 3.07 12.75; Mo 9.80 7.15 12.78; Mo -0.23 11.19 12.74; Mo 11.27 1.06 12.73; Mo 4.76 9.19 12.78; Mo -0.75 3.04 12.74; Mo 6.44 11.17 12.72; Mo 4.29 1.01 12.75; Mo 7.90 5.06 12.73; Mo -2.22 9.14 12.75; Mo 6.81 -0.02 12.74; Mo 2.84 7.10 12.75"}, "run_times": ["search for a layer's packing with the learned potential PET-MAD and D3(BJ), 10 runs (130 to 247 atoms): 532 to 1,736 s each on 32 vCPUs (AMD EPYC).", "r²SCAN+rVV10 relaxation, with the learned potential PET-MAD choosing the steps, 4 runs (117 to 234 atoms): 237 to 323 s each on 16 vCPUs (AMD EPYC, Intel Xeon).", "r²SCAN+rVV10 single point, with a search for lower electronic states, 10 runs (117 to 208 atoms): 875 to 5,197 s each on 16 vCPUs (AMD EPYC, Intel Xeon).", "anneals by molecular dynamics, and relaxations with a learned potential, and not DFT, 9 runs (130 to 234 atoms): 69 to 160 s each on one shared H100.", "r²SCAN+rVV10 start of a relaxation, with the learned potential PET-MAD choosing the steps, 45 runs (130 to 234 atoms): 203 to 2,022 s each on 16 vCPUs (AMD EPYC, Intel Xeon).", "a run of the DFT code that needed more memory, 3 runs (117 to 234 atoms): 753 to 2,063 s each on 16 vCPUs (AMD EPYC, Intel Xeon).", "r²SCAN+rVV10 single point, with a search for lower electronic states, 5 runs (117 to 234 atoms): 605 to 1,904 s each on 32 vCPUs (AMD EPYC, Intel Xeon).", "r²SCAN+rVV10 relaxation of a molecule in the DFT code, with the learned potential PET-MAD choosing the steps, 2 runs (2 to 14 atoms): 11 to 20 s each on 8 vCPUs (AMD EPYC).", "r²SCAN+rVV10 single point of a molecule in the DFT code, with a search for lower electronic states, 2 runs (2 to 14 atoms): 20 to 36 s each on 8 vCPUs (AMD EPYC).", "search for a layer's weakest molecule with the learned potential PET-MAD and D3(BJ) (208 atoms): 120 s on 16 vCPUs (AMD EPYC).", "rev-vdW-DF2 single point, with a search for lower electronic states (117 atoms): 390 s on 32 vCPUs (Intel Xeon).", "optB88-vdW single point, with a search for lower electronic states, 9 runs (117 to 221 atoms): 487 to 3,093 s each on 16 vCPUs (AMD EPYC, Intel Xeon).", "RPBE single point, with a search for lower electronic states, 9 runs (117 to 221 atoms): 438 to 1,882 s each on 16 vCPUs (AMD EPYC, Intel Xeon).", "rev-vdW-DF2 single point, with a search for lower electronic states, 8 runs (130 to 221 atoms): 526 to 2,252 s each on 16 vCPUs (AMD EPYC, Intel Xeon).", "rev-vdW-DF2 single point of a molecule in the DFT code, with a search for lower electronic states, 2 runs (2 to 14 atoms): 18 to 19 s each on 8 vCPUs (AMD EPYC).", "optB88-vdW single point of a molecule in the DFT code, with a search for lower electronic states, 2 runs (2 to 14 atoms): 16 to 20 s each on 8 vCPUs (AMD EPYC).", "RPBE single point of a molecule in the DFT code, with a search for lower electronic states, 2 runs (2 to 14 atoms): 9 to 21 s each on 8 vCPUs (AMD EPYC, Intel Xeon)."]}